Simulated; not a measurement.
{"series": "Loss of NH2 from Mo(NH2)ₙ as a radical, in the gas", "what_changes": "the number of ligands, n", "about": "These values are gathered from the members' own records, and the series may have further members that aren't given here. A pair of members is compared in the methods that have both. The methods disagree on it if two put it in opposite orders, each by more than any stated margin, and it's otherwise too close to tell if one is within that margin. Signs are counted likewise. A percentage is null where the mean size is within the margin. Agreement between methods doesn't show that they're right.", "quantities": [{"quantity": "the reaction's enthalpy at 298 K, in kJ/mol", "methods_and_checks": ["Single points, in Gaussian bases, on PBE0-D3(BJ) structures, with shared vibrational and spin–orbit terms. CCSD(T) is in a triple-zeta basis, with MP2's correction to quadruple zeta. A member may never have been made. The check that follows covers only the members that are marked as within it. On 30 measured transition metals' bond enthalpies (nearly all to F, Cl or methyl, and none of them to Zr or Hf), ωB97M-V is off by a mean of 18 kJ/mol (4.8%), and passes the marks that were set beforehand."], "members": [{"member": "Mo(NH2)6", "ωB97M-V": 137.0, "PBE0-D3(BJ)": 147.5, "r²SCAN-D4": 167.0, "ωB97M(2)": 169.3, "CCSD(T)": 160.5}, {"member": "Mo(NH2)5", "ωB97M-V": 247.5, "PBE0-D3(BJ)": 258.4, "r²SCAN-D4": 279.9, "ωB97M(2)": 258.3, "CCSD(T)": 263.8}, {"member": "Mo(NH2)4", "ωB97M-V": 296.9, "PBE0-D3(BJ)": 281.5, "r²SCAN-D4": 278.6, "ωB97M(2)": 311.1, "CCSD(T)": 293.2}], "agreement": {"margin": 4.0, "all methods": {"on_each_member's_sign": {"agree": 3, "disagree": 0}, "on_each_pair's_order": {"agree": 2, "disagree": 0, "too_close_to_tell": 1}}, "PBE0-D3(BJ) against ωB97M-V": {"on_each_member's_sign": {"agree": 3, "disagree": 0}, "on_each_pair's_order": {"agree": 3, "disagree": 0}, "mean_difference": 2.0, "mean_absolute_difference_as_percent_of_the_mean_size": 5.4, "mean_absolute_difference_in_changes_between_members_as_percent_of_their_mean_size": 16.4}, "r²SCAN-D4 against ωB97M-V": {"on_each_member's_sign": {"agree": 3, "disagree": 0}, "on_each_pair's_order": {"agree": 2, "disagree": 0, "too_close_to_tell": 1}, "mean_difference": 14.7, "mean_absolute_difference_as_percent_of_the_mean_size": 11.8, "mean_absolute_difference_in_changes_between_members_as_percent_of_their_mean_size": 31.7}, "ωB97M(2) against ωB97M-V": {"on_each_member's_sign": {"agree": 3, "disagree": 0}, "on_each_pair's_order": {"agree": 3, "disagree": 0}, "mean_difference": 19.1, "mean_absolute_difference_as_percent_of_the_mean_size": 8.4, "mean_absolute_difference_in_changes_between_members_as_percent_of_their_mean_size": 13.4}, "CCSD(T) against ωB97M-V": {"on_each_member's_sign": {"agree": 3, "disagree": 0}, "on_each_pair's_order": {"agree": 3, "disagree": 0}, "mean_difference": 12.0, "mean_absolute_difference_as_percent_of_the_mean_size": 6.4, "mean_absolute_difference_in_changes_between_members_as_percent_of_their_mean_size": 17.0}}}, {"quantity": "the length of the bond that breaks, in Å", "methods_and_checks": ["Relaxed in PBE0-D3(BJ), in the DFT code. On 33 measured gas-phase bond lengths, PBE0-D3(BJ) is off by a mean of 0.009 Å (0.5%), and passes the marks that were set beforehand."], "members": [{"member": "Mo(NH2)6", "PBE0-D3(BJ)": 1.981}, {"member": "Mo(NH2)5", "PBE0-D3(BJ)": 1.976}, {"member": "Mo(NH2)4", "PBE0-D3(BJ)": 1.925}]}]}